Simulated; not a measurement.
{"series": "Permittivity and gap: perovskite SrTiO₃ with n times 1 Zn for Ti and 2 Nb for Ti, in the lowest arrangement found, stress-free", "what_changes": "the share", "about": "These values are gathered from the members' own records, and the series may have further members that aren't given here. A pair of members is compared in the methods that have both. The methods disagree on it if two put it in opposite orders, each by more than any stated margin, and it's otherwise too close to tell if one is within that margin. Signs are counted likewise. A percentage is null where the mean size is within the margin. Agreement between methods doesn't show that they're right.", "quantities": [{"quantity": "1000 over the mean static permittivity", "methods_and_checks": [{"for": ["n = 0"], "about": "DFT in VASP at 0 K, in small ordered cells, from structures that the learned potential PET-MAD proposed. Each functional has its own relaxations. A ferroelectric cell's permittivity is that of one frozen domain. So a dopant or strain that makes it more polar can lower it here, and yet raise it at room temperature, by bringing the Curie point nearer. No such permittivity has a check against measurements. Of the checks against measurements that bear on such cells, r²SCAN+rVV10 passed 2 and missed 2, as the members' records say. Undoped SrTiO₃ is slightly ferroelectric here in r²SCAN+rVV10 and PBEsol, but not in the LDA, so a change that undoes this can raise its permittivity. The real crystal isn't polar even when cold, because of its ions' quantum motion, which is left out here."}, {"for": ["n = 1 in 8 formula units, Sr₈Ti₅ZnNb₂O₂₄", "n = 1 in 4 formula units, Sr₄TiZnNb₂O₁₂"], "about": "DFT in VASP at 0 K, in small ordered cells, from structures that the learned potential PET-MAD proposed. Each functional has its own relaxations. A ferroelectric cell's permittivity is that of one frozen domain. So a dopant or strain that makes it more polar can lower it here, and yet raise it at room temperature, by bringing the Curie point nearer. No such permittivity has a check against measurements. Of the checks against measurements that bear on such cells, r²SCAN+rVV10 passed 2 and missed 3, as the members' records say. It missed the check of changes with doping and alloying. A doped cell is one arrangement in one shape of cell, either of which can decide the sign of a change. Undoped SrTiO₃ is slightly ferroelectric here in r²SCAN+rVV10 and PBEsol, but not in the LDA, so a change that undoes this can raise its permittivity. The real crystal isn't polar even when cold, because of its ions' quantum motion, which is left out here."}], "members": [{"member": "n = 0", "note": "By formal charges, its ions' shifts give a polarisation in µC/cm² of 8.6 in r²SCAN+rVV10, 13.5 in PBEsol and 0 in the LDA. Its own record lists a doubt.", "r²SCAN+rVV10": 1.5, "PBEsol": 3.1, "LDA": 1.5}, {"member": "n = 1 in 8 formula units, Sr₈Ti₅ZnNb₂O₂₄", "note": "As the cell repeats, its added Zn and Nb atoms form endless sheets of sites under 4 Å apart. By formal charges, its ions' shifts give a polarisation in µC/cm² of 6.8 in r²SCAN+rVV10, 8.4 in PBEsol and 4.4 in the LDA. Its own record lists a doubt.", "r²SCAN+rVV10": 2.5, "PBEsol": 3.9, "LDA": 3.8}, {"member": "n = 1 in 4 formula units, Sr₄TiZnNb₂O₁₂", "note": "By formal charges, its ions' shifts give a polarisation in µC/cm² of 12 in r²SCAN+rVV10, 12.9 in PBEsol and 6.8 in the LDA. Its own record lists a doubt.", "r²SCAN+rVV10": 6.9, "PBEsol": 11.4, "LDA": 5.2}], "agreement": {"margin": 0.3, "all methods": {"on_each_member's_sign": {"agree": 3, "disagree": 0}, "on_each_pair's_order": {"agree": 3, "disagree": 0}}, "PBEsol against r²SCAN+rVV10": {"on_each_member's_sign": {"agree": 3, "disagree": 0}, "on_each_pair's_order": {"agree": 3, "disagree": 0}, "mean_difference": 2.5, "mean_absolute_difference_as_percent_of_the_mean_size": 68.8, "mean_absolute_difference_in_changes_between_members_as_percent_of_their_mean_size": 57.4}, "LDA against r²SCAN+rVV10": {"on_each_member's_sign": {"agree": 3, "disagree": 0}, "on_each_pair's_order": {"agree": 3, "disagree": 0}, "mean_difference": -0.133, "mean_absolute_difference_as_percent_of_the_mean_size": 27.5, "mean_absolute_difference_in_changes_between_members_as_percent_of_their_mean_size": 55.6}}}, {"quantity": "the permittivity between fields of ±1 MV/cm along the most polarisable axis", "methods_and_checks": [{"for": ["n = 0"], "about": "DFT in VASP at 0 K, in small ordered cells, from structures that the learned potential PET-MAD proposed. Each functional has its own relaxations. Of the checks against measurements that bear on such cells, r²SCAN+rVV10 passed none and missed 1, as the members' records say."}, {"for": ["n = 1 in 8 formula units, Sr₈Ti₅ZnNb₂O₂₄", "n = 1 in 4 formula units, Sr₄TiZnNb₂O₁₂"], "about": "DFT in VASP at 0 K, in small ordered cells, from structures that the learned potential PET-MAD proposed. Each functional has its own relaxations. Of the checks against measurements that bear on such cells, r²SCAN+rVV10 passed none and missed 1, as the members' records say. A doped cell is one arrangement in one shape of cell, either of which can decide the sign of a change."}], "members": [{"member": "n = 0", "note": "The field switches it in r²SCAN+rVV10 and PBEsol. Its own record lists a doubt.", "r²SCAN+rVV10": 239.0, "PBEsol": 267.0, "LDA": 195.0}, {"member": "n = 1 in 8 formula units, Sr₈Ti₅ZnNb₂O₂₄", "note": "As the cell repeats, its added Zn and Nb atoms form endless sheets of sites under 4 Å apart. The field switches it in r²SCAN+rVV10 and PBEsol. Its own record lists a doubt.", "r²SCAN+rVV10": 182.0, "PBEsol": 196.0, "LDA": 151.0}, {"member": "n = 1 in 4 formula units, Sr₄TiZnNb₂O₁₂", "note": "The field switches it in every functional. Its own record lists a doubt.", "r²SCAN+rVV10": 148.0, "PBEsol": 156.0, "LDA": 127.0}], "agreement": {"margin": 5.8, "all methods": {"on_each_member's_sign": {"agree": 3, "disagree": 0}, "on_each_pair's_order": {"agree": 3, "disagree": 0}}, "PBEsol against r²SCAN+rVV10": {"on_each_member's_sign": {"agree": 3, "disagree": 0}, "on_each_pair's_order": {"agree": 3, "disagree": 0}, "mean_difference": 16.7, "mean_absolute_difference_as_percent_of_the_mean_size": 8.8, "mean_absolute_difference_in_changes_between_members_as_percent_of_their_mean_size": 22.0}, "LDA against r²SCAN+rVV10": {"on_each_member's_sign": {"agree": 3, "disagree": 0}, "on_each_pair's_order": {"agree": 3, "disagree": 0}, "mean_difference": -32.0, "mean_absolute_difference_as_percent_of_the_mean_size": 16.9, "mean_absolute_difference_in_changes_between_members_as_percent_of_their_mean_size": 25.3}}}, {"quantity": "the gap, in eV", "methods_and_checks": [{"for": ["n = 0"], "about": "DFT in VASP at 0 K, in small ordered cells, from structures that the learned potential PET-MAD proposed. Each functional has its own relaxations, but for the hybrids and any G₀W₀, which are on the r²SCAN+rVV10 structures. Of the checks against measurements that bear on such cells, HSE06 passed 1 and missed none, as the members' records say."}, {"for": ["n = 1 in 8 formula units, Sr₈Ti₅ZnNb₂O₂₄", "n = 1 in 4 formula units, Sr₄TiZnNb₂O₁₂"], "about": "DFT in VASP at 0 K, in small ordered cells, from structures that the learned potential PET-MAD proposed. Each functional has its own relaxations, but for the hybrids and any G₀W₀, which are on the r²SCAN+rVV10 structures. Of the checks against measurements that bear on such cells, HSE06 passed 1 and missed none, as the members' records say. A doped cell is one arrangement in one shape of cell, either of which can decide the sign of a change."}], "members": [{"member": "n = 0", "note": "Its own record lists a doubt.", "r²SCAN+rVV10": 2.38, "PBEsol": 2.12, "LDA": 1.98, "HSE06": 3.49, "dielectric-dependent hybrid": 3.42}, {"member": "n = 1 in 8 formula units, Sr₈Ti₅ZnNb₂O₂₄", "note": "As the cell repeats, its added Zn and Nb atoms form endless sheets of sites under 4 Å apart. Its own record lists a doubt.", "r²SCAN+rVV10": 1.76, "PBEsol": 1.45, "LDA": 1.25, "HSE06": 3.02, "dielectric-dependent hybrid": 3.05}, {"member": "n = 1 in 4 formula units, Sr₄TiZnNb₂O₁₂", "note": "Its own record lists a doubt.", "r²SCAN+rVV10": 1.87, "PBEsol": 1.56, "LDA": 1.18, "HSE06": 3.12, "dielectric-dependent hybrid": 3.3}], "agreement": {"margin": 0.02, "all methods": {"on_each_member's_sign": {"agree": 3, "disagree": 0}, "on_each_pair's_order": {"agree": 2, "disagree": 1}}, "PBEsol against r²SCAN+rVV10": {"on_each_member's_sign": {"agree": 3, "disagree": 0}, "on_each_pair's_order": {"agree": 3, "disagree": 0}, "mean_difference": -0.293, "mean_absolute_difference_as_percent_of_the_mean_size": 14.6, "mean_absolute_difference_in_changes_between_members_as_percent_of_their_mean_size": 8.1}, "LDA against r²SCAN+rVV10": {"on_each_member's_sign": {"agree": 3, "disagree": 0}, "on_each_pair's_order": {"agree": 2, "disagree": 1}, "mean_difference": -0.533, "mean_absolute_difference_as_percent_of_the_mean_size": 26.6, "mean_absolute_difference_in_changes_between_members_as_percent_of_their_mean_size": 46.8}, "HSE06 against r²SCAN+rVV10": {"on_each_member's_sign": {"agree": 3, "disagree": 0}, "on_each_pair's_order": {"agree": 3, "disagree": 0}, "mean_difference": 1.21, "mean_absolute_difference_as_percent_of_the_mean_size": 60.2, "mean_absolute_difference_in_changes_between_members_as_percent_of_their_mean_size": 24.2}, "dielectric-dependent hybrid against r²SCAN+rVV10": {"on_each_member's_sign": {"agree": 3, "disagree": 0}, "on_each_pair's_order": {"agree": 3, "disagree": 0}, "mean_difference": 1.25, "mean_absolute_difference_as_percent_of_the_mean_size": 62.6, "mean_absolute_difference_in_changes_between_members_as_percent_of_their_mean_size": 62.9}}}]}